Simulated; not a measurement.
{"property": "binding energies and charge levels of a defect pair", "host": "rutile SnO₂", "formula": "SnO2", "space_group": "P4_2/mnm", "defect": "Al on a site of Sn next to Al on a site of Sn", "symbol": "Al_Sn–Al_Sn", "method": "The defects' values and the gaps are calculated by DFT, and not measured. The main ones are the hybrid HSE06's, with PBE0's and r²SCAN's beside them where those were obtained. The program is the DFT code, a plane-wave PAW code, at 420 eV, with one mean-value k-point in each supercell. In every functional the cell is held at r²SCAN's lattice, and the host's sites and the distances between them are r²SCAN's. At each charge r²SCAN relaxed many starts in the small cell (sites, bonds made or broken, spins and random moves), and the best of those in the main cell. HSE06 then relaxed the best few at the charges that might be stable, with further starts where a carrier might settle on one atom. PBE0, whose gap is wider, relaxed HSE06's lowest states again. Charged cells have Kumagai and Oba's correction (Phys. Rev. B 89, 195205), by our own code, with the static permittivity. Band edges are the perfect crystal's in the same functional, a hybrid's from a coarse mesh plus r²SCAN's change to a fine one, and they aren't shifted to the measured gap. As a check of the size, r²SCAN's lowest structures were relaxed again in the large cell. There is no spin–orbit coupling, dispersion term or vibrational energy. Each run's spin is collinear and fixed. Open shells with no net spin were tried only on dangling bonds in a covalent crystal, or where some moments had turned over by themselves. Holes on separate anions were mostly tried only with parallel spins, so their net spin is undecided.", "known_error": "Against 60 measured levels of pairs, most of them in Si and none a deep one in an oxide, this method's HSE06 missed by 0.09 eV on average and by at most 0.42, so close levels or spins may be in the wrong order, and 14 of the 60 came out metastable or at or beyond a band's edge. Against 18 measured binding energies HSE06 missed by 0.21 eV on average and by at most 0.74, nearly always binding too strongly. Other functionals' values weren't checked against measurements. Levels in wide-gap oxides and nitrides are probably less sure, since they move with the share of exact exchange. The large cell moved about 95% of r²SCAN's levels and bindings by 0.09 eV or less, though it tends to move a layered host's further. Searching 61 defects again, with three times the random moves, found a lower state in HSE06 for 5 of them, by 0.2 to 0.5 eV, and at 7 of 183 stable charges.", "definitions": "The two parts are nearest neighbours of their kinds of site, and an interstitial lies beside its partner or on an atom beside it. A binding energy is the separate parts' energy less the pair's, so it's positive where they attract. At a fixed charge the parts share it in the cheapest way that their counted states allow, which may leave a hole (h⁺) or an electron (e⁻) to the crystal. At a given Fermi level each has its own stable charge, and electrons come and go at that level. A neutral defect is the lowest of its neutral state and its charged ones with their carriers given to the crystal, at the band's edge or self-trapped. Each charge has the lowest sites, shape and spin that were found for it, so a level may join states on unlike sites. Levels are thermodynamic. Stable charges, structures and unlabelled values are HSE06's. A level at or just beyond an edge is of a localised state, and may lie inside the real gap, above all where HSE06's is too narrow. Another functional's values are for the same charges, from its own valence band, and may lie outside its own gap. They're left out where no such state was obtained in it, or its lowest isn't counted. A state isn't counted if a carrier has over 30% of its weight spread on the far half of the atoms, so shallow, hydrogen-like levels are missing, and such a donor or acceptor shows as charged across the gap. Nor is one in which the host breaks down at an extreme charge, by joining its anions with more holes than the parts bring or by further atoms leaving their sites, though most that have a milder charge's shape do count, as do most pairs with v_O at +2. Such states weren't searched in full. A state's energy is its cell's less the perfect cell's, with its electrons exchanged at the valence band's top and no reservoir for its atoms. Its nearest atoms are in Å from its middle. An atom's moment is the spin in its share of the cell, which can be a neighbour's dangling bond's. A small v is a vacancy.", "notes_with_values_in_HSE06_unless_they_name_another_method": ["Some of these results are doubtful; see the notes after them."], "band_gap_eV": {"HSE06": 2.84, "PBE0": 3.55, "r2SCAN": 1.77}, "binding_energies": {"at_fixed_charge": [{"reaction": "Al_Sn(0) + Al_Sn(+1) → Al_Sn–Al_Sn(+1)", "binding_eV": {"HSE06": 0.35, "PBE0": 0.35}}, {"reaction": "Al_Sn(0) + Al_Sn(0) → Al_Sn–Al_Sn(0)", "binding_eV": {"HSE06": 0.26, "PBE0": 0.27, "r2SCAN": -0.08, "r2SCAN_in_the_large_cell": -0.07}}, {"reaction": "Al_Sn(-1) + Al_Sn(0) → Al_Sn–Al_Sn(-1)", "binding_eV": {"HSE06": 0.37, "PBE0": 0.37, "r2SCAN": 0.1, "r2SCAN_in_the_large_cell": 0.14}}, {"reaction": "Al_Sn(-1) + Al_Sn(-1) → Al_Sn–Al_Sn(-2)", "binding_eV": {"HSE06": -0.44, "PBE0": -0.44, "r2SCAN": -0.45, "r2SCAN_in_the_large_cell": -0.42}}], "by_fermi_level_in_HSE06": [{"fermi_level": "the valence band's top", "reaction": "Al_Sn(+1) + Al_Sn(+1) + e⁻ → Al_Sn–Al_Sn(+1)", "doubt": "Undecided, since in HSE06 it would move by +0.8 eV with the rearranged states that aren't counted.", "binding_eV": {"HSE06": 0.07}}, {"fermi_level": "mid-gap", "reaction": "Al_Sn(-1) + Al_Sn(-1) → Al_Sn–Al_Sn(-1) + e⁻", "binding_eV": {"HSE06": -0.3}}, {"fermi_level": "the conduction band's bottom", "reaction": "Al_Sn(-1) + Al_Sn(-1) → Al_Sn–Al_Sn(-2)", "binding_eV": {"HSE06": -0.44}}], "between_neutral_defects_in_HSE06": {"binding_eV": {"HSE06": 0.26}, "with_their_carriers_in_the_crystal": []}, "further_apart_in_r2SCAN": {"charge": -2, "about": "Some pairings beyond nearest neighbours, on the nearest pair's kinds of site, each relaxed once at its spin, with no search. A negative energy means that it's bound more strongly.", "pairings": [{"sites_apart_Å": 4.76, "energy_above_the_nearest_pair_eV": {"r2SCAN": -0.21}}, {"sites_apart_Å": 4.76, "energy_above_the_nearest_pair_eV": {"r2SCAN": -0.17}}]}}, "stable_charges_in_HSE06": [1, 0, -1, -2], "charge_transition_levels": [{"transition": "(+1/0)", "above_valence_band_eV": {"HSE06": 0.36, "PBE0": 0.75}, "below_conduction_band_in_HSE06_eV": 2.48}, {"transition": "(0/-1)", "above_valence_band_eV": {"HSE06": 0.65, "PBE0": 1.04, "r2SCAN": 0.02, "r2SCAN_in_the_large_cell": -0.02}, "below_conduction_band_in_HSE06_eV": 2.19}, {"transition": "(-1/-2)", "above_valence_band_eV": {"HSE06": 1.56, "PBE0": 1.95, "r2SCAN": 0.75, "r2SCAN_in_the_large_cell": 0.76}, "below_conduction_band_in_HSE06_eV": 1.28}], "parts_alone": {"Al_Sn": {"stable_charges_in_HSE06": [1, 0, -1], "charge_transition_levels": [{"transition": "(+1/0)", "above_valence_band_eV": {"HSE06": 0.28, "PBE0": 0.67, "r2SCAN": -0.17, "r2SCAN_in_the_large_cell": -0.14}, "below_conduction_band_in_HSE06_eV": 2.57}, {"transition": "(0/-1)", "above_valence_band_eV": {"HSE06": 0.75, "PBE0": 1.14, "r2SCAN": 0.2, "r2SCAN_in_the_large_cell": 0.2}, "below_conduction_band_in_HSE06_eV": 2.09}]}}, "states": [{"method": "HSE06", "charge": 2, "stable_for_fermi_levels_eV": null, "net_spin_μB": 2, "structure": "One Al lies on a 6-fold site of Sn, with 6 O at 1.83 to 2.13 Å. One Al lies on a 6-fold site of Sn, with 6 O at 1.82 to 2.03 Å. Those two atoms are 3.79 Å apart. Of the host's other atoms, these have drawn together: O–O from 2.92 to 1.48 Å. Of the host's other atoms, these have drawn apart: Sn–O from 2.07 to 3.16 Å. Its largest moments, in μB, are 0.91 on O and 0.86 on O.", "energy_eV": {"HSE06": 10979.115}, "of_which_Kumagai_Oba_correction_eV": 0.011}, {"method": "HSE06", "charge": 1, "stable_for_fermi_levels_eV": [0.0, 0.36], "net_spin_μB": 3, "structure": "One Al lies on a 6-fold site of Sn, with 6 O at 1.84 to 2.15 Å. One Al lies on a 6-fold site of Sn, with 6 O at 1.85 to 2.13 Å. Those two atoms are 4.02 Å apart. Its largest moments, in μB, are 0.94 on O, 0.91 on O and 0.90 on O.", "energy_eV": {"HSE06": 10979.103}, "of_which_Kumagai_Oba_correction_eV": -0.148, "nearest_atoms": ["Al 1.38 -1.17 -0.88", "Al -1.38 1.17 0.88", "O 2.62 0.19 -0.79", "O -2.60 2.55 0.78", "O -2.10 0.21 2.30", "O 2.09 -2.14 -2.31", "O 2.03 -2.10 0.66", "O 0.31 -0.35 -2.26", "O -0.32 1.98 2.27", "O -2.08 0.23 -0.67", "O -0.31 2.05 -0.65", "O -0.20 -2.58 -0.79", "O 0.23 -0.21 0.66"], "next_state_found": {"method": "HSE06", "higher_by_eV": {"HSE06": 0.08}, "net_spin_μB": 3, "structure": "One Al lies on a 6-fold site of Sn, with 6 O at 1.84 to 2.13 Å. One Al lies on a 6-fold site of Sn, with 6 O at 1.92 to 1.99 Å. Those two atoms are 3.81 Å apart. Its largest moments, in μB, are 0.90 on O, 0.90 on O and 0.86 on O."}}, {"method": "HSE06", "charge": 0, "stable_for_fermi_levels_eV": [0.36, 0.65], "net_spin_μB": 2, "structure": "One Al lies on a 6-fold site of Sn, with 6 O at 1.84 to 2.12 Å. One Al lies on a 6-fold site of Sn, with 6 O at 1.87 to 2.17 Å. Those two atoms are 3.97 Å apart. Its largest moments, in μB, are 0.92 on O and 0.90 on O.", "energy_eV": {"HSE06": 10979.464}, "of_which_Kumagai_Oba_correction_eV": 0, "nearest_atoms": ["Al 1.34 -1.20 -0.84", "Al -1.34 1.20 0.84", "O 2.59 0.14 -0.74", "O -2.66 2.53 0.85", "O 2.06 -2.19 -2.26", "O 0.29 -0.42 -2.23", "O 2.01 -2.16 0.71", "O -0.35 1.99 -0.63", "O -2.12 0.20 -0.63", "O -0.33 1.96 2.32", "O -2.10 0.19 2.31", "O -0.22 -2.63 -0.74", "O 0.21 -0.30 0.71"], "next_state_found": {"method": "HSE06", "higher_by_eV": {"HSE06": 0.16}, "net_spin_μB": 2, "structure": "One Al lies on a 6-fold site of Sn, with 6 O at 1.89 to 2.11 Å. One Al lies on a 6-fold site of Sn, with 6 O at 1.92 to 1.99 Å. Those two atoms are 3.79 Å apart. Its largest moments, in μB, are 0.88 on O and 0.85 on O."}}, {"method": "HSE06", "charge": -1, "stable_for_fermi_levels_eV": [0.65, 1.56], "net_spin_μB": 1, "structure": "One Al lies on a 6-fold site of Sn, with 6 O at 1.89 to 2.11 Å. One Al lies on a 6-fold site of Sn, with 6 O at 1.87 to 2.16 Å. Those two atoms are 3.96 Å apart. Its largest moments, in μB, are 0.91 on O.", "energy_eV": {"HSE06": 10980.114}, "of_which_Kumagai_Oba_correction_eV": 0.442, "nearest_atoms": ["Al 1.26 -1.28 -0.83", "Al -1.26 1.28 0.83", "O -2.59 2.60 0.85", "O 2.12 -2.13 -2.28", "O 0.34 -0.35 -2.26", "O -0.28 2.07 -0.64", "O -2.06 0.29 -0.63", "O -2.03 0.27 2.31", "O -0.25 2.04 2.31", "O 2.09 -2.10 0.74", "O -0.19 -2.61 -0.74", "O 2.60 0.17 -0.74", "O 0.26 -0.26 0.72"], "next_state_found": {"method": "HSE06", "higher_by_eV": {"HSE06": 0.44}, "net_spin_μB": 1, "structure": "One Al lies on a 6-fold site of Sn, with 6 O at 1.94 to 2.00 Å. One Al lies on a 6-fold site of Sn, with 6 O at 1.83 to 2.20 Å. Those two atoms are 3.45 Å apart. Its largest moments, in μB, are 0.88 on O."}}, {"method": "HSE06", "charge": -2, "stable_for_fermi_levels_eV": [1.56, 2.84], "net_spin_μB": 0, "structure": "One Al lies on a 6-fold site of Sn, with 6 O at 1.94 to 2.01 Å. One Al lies on a 6-fold site of Sn, with 6 O at 1.94 to 2.07 Å. Those two atoms are 3.57 Å apart.", "energy_eV": {"HSE06": 10981.67}, "of_which_Kumagai_Oba_correction_eV": 1.193, "nearest_atoms": ["Al 1.13 -1.14 -0.78", "Al -1.13 1.14 0.78", "O 0.23 -0.23 0.69", "O 0.29 -0.29 -2.30", "O -0.31 2.11 -0.70", "O -2.11 0.33 -0.71", "O 2.04 -2.06 0.70", "O -2.07 0.30 2.29", "O -0.27 2.08 2.29", "O -0.25 -2.59 -0.81", "O 2.59 0.22 -0.80", "O 2.06 -2.07 -2.31", "O -2.59 2.60 0.80"], "next_state_found": {"method": "HSE06", "higher_by_eV": {"HSE06": 0.11}, "net_spin_μB": 0, "structure": "One Al lies on a 6-fold site of Sn, with 6 O at 1.94 to 2.02 Å. One Al lies on a 6-fold site of Sn, with 6 O at 1.94 to 2.02 Å. Those two atoms are 3.03 Å apart."}}], "search": {"charges_tried": [-4, -3, -2, -1, 0, 1, 2], "r2SCAN_relaxations_in_the_small_cell": 315, "r2SCAN_relaxations_in_the_main_cell": 46, "HSE06_relaxations": 42}, "host_crystal": {"lattice": "relaxed in r²SCAN", "primitive_cell_Å": ["0.0000 0.0000 3.2003", "4.7600 0.0000 0.0000", "0.0000 4.7600 0.0000"], "atoms_Å": ["Sn 0.0000 0.0000 0.0000", "Sn 2.3800 2.3800 1.6002", "O 1.4560 1.4560 0.0000", "O 3.3040 3.3040 0.0000", "O 0.9240 3.8361 1.6002", "O 3.8361 0.9240 1.6002"], "static_permittivity_in_r2SCAN_xx_yy_zz": [11.9, 11.9, 9.6], "supercells": {"small": {"atoms": 72, "nearest_image_Å": 9.6}, "main": {"atoms": 120, "nearest_image_Å": 12.4, "matrix": [[-2, 2, -1], [2, -1, -2], [-2, -2, 1]], "k_point": [0.188, -0.23, 0.25]}, "large": {"atoms": 288, "nearest_image_Å": 16.5}}}, "notes_on_the_results": {"notes_with_values_in_HSE06_unless_they_name_another_method": ["Al_Sn–Al_Sn(+2) has a state in which atoms of the host have joined or left their sites to take the further holes, which isn't counted. It would lie under the less positive charges for a Fermi level below 0.57 eV."]}, "run_times": ["search of many r²SCAN relaxations, four at a time, in the small cell, 8 runs (72 atoms): 345 to 2,584 s each on 16 vCPUs (AMD EPYC, Intel Xeon).", "r²SCAN relaxation, in the main cell, 49 runs: 37 to 276 s each on 8 vCPUs (AMD EPYC, Intel Xeon).", "HSE06 band edges, in the primitive cell (6 atoms): 9 s on 32 vCPUs (AMD EPYC).", "r²SCAN band edges, in the primitive cell, 2 runs (6 atoms): 8 s each on 32 vCPUs (AMD EPYC).", "HSE06 relaxation, in the main cell, 43 runs: 5 to 19 s each on one H100.", "r²SCAN relaxation, in the large cell, 6 runs: 4 to 10 s each on one H100.", "PBE0 relaxation, in the main cell, 6 runs: 5 to 8 s each on one H100.", "PBE0 band edges, in the primitive cell (6 atoms): 8 s on 32 vCPUs (AMD EPYC)."]}